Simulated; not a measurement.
{"formula": "Fe2TiSi", "space_group": "Fm-3m", "property": "refractive index and optical absorption", "method": {"name": "r²SCAN by independent particles, moved to HSE06's gap, without excitons, local fields, phonons or spin–orbit coupling", "program": "dft", "known_error": "In our test on pyrite, in which so large a shift was set by d levels, this method put the edge of absorption over 1 eV too high."}, "notes": ["The onsets share the error of HSE06's gap. In our tests on eight compounds of Cr, Fe, Co or Ni without moments, HSE06's gap was always wider than the measured one, by 0.5 to 2.3 eV, about as much as it lay above plain r²SCAN's.", "The remaining notes are on the crystal's structure and ground state.", "In an intermetallic compound, boride, carbide or silicide of a transition metal, the gap in r²SCAN can be too wide as well as too narrow."], "caution": "Some of these results are doubtful; see the notes after them.", "structure": {"cell": {"a": 5.645}, "sites": [["Fe", "8c", 0.25, 0.25, 0.25], ["Ti", "4a", 0, 0, 0], ["Si", "4b", 0.5, 0.5, 0.5]], "relaxed_in": "r²SCAN", "starting_structure": "a calculated one from the Materials Cloud three-dimensional crystals database, as copied in the data set Massive Atomic Diversity"}, "values": {"refractive_index_at_long_wavelengths": 4.25, "electronic_permittivity": 18.0, "refractive_index_at_589_nm": 5.2, "abbe_number": null, "onset_of_direct_absorption_at_1_per_μm_eV": 2.1, "onset_above_band_gap_eV": 0.18, "onset_of_direct_absorption_at_10_per_μm_eV": 2.43, "direct_absorption_at_589_nm_per_μm": 1.2, "efficiency_of_an_ideal_solar_cell_0.5_μm_thick_by_direct_absorption_percent": 18.4}, "ground_state": {"method": "r²SCAN", "program": "dft", "energy_above_hull_meV_per_atom": 0, "magnetic_order": "none"}, "notes_on_the_results": {"notes": ["The shift to HSE06's gap, of 1.27 eV, is probably set by d or f levels. It would then be false for the other transitions, and this spectrum far from the real one.", "Every transition is moved up by 1.27 eV, which makes the least direct gap 2.10 eV, as in HSE06. The band gap in HSE06 is 1.93 eV, and without phonons nothing is absorbed between the two.", "The transition across r²SCAN's least direct gap, at Γ, is allowed: its Kane energy 2|p|²/m is 1.0 eV, as a mean over polarisations. Several states lie at each end, and the Kane energy is summed over those at one end.", "Up to 9 eV, the mean ε₂, smoothed, has peaks of 35 at 4.0 eV and 8.3 at 7.6 eV.", "Light of 589 nm lies above the direct gap, so the index there is the real part of a complex one, which we haven't tested and which can change fast with the wavelength. The index rises by 0.8372 from 656 to 486 nm, for an Abbe number of 5.0, which doesn't count, since the crystal absorbs at or near those wavelengths.", "Sunlight (AM1.5G) offers 16.2 mA/cm² above the band gap of 1.93 eV, of which a film 500 nm thick on a mirror, with no reflection at its front, absorbs 12.3. With only the radiative loss of a perfect absorber with that gap, a film's efficiency would be 18.4%. That is as uncertain as the absorption near the edge.", "The shift exceeds the gap that it corrects, so the strength of the absorption near the edge is uncertain."]}, "run_times": {"this_property": ["HSE06 single point with band energies (4 atoms, 7×7×7 k-mesh, bands at 1 k-point): 11 s on 16 vCPUs (AMD EPYC).", "r²SCAN single point with independent-particle optics, 2 runs (4 atoms, 9×9×9 k-mesh): 10 s (27 empty bands) and 10 s (1 k-point for the optics, 21 empty bands) on 4 vCPUs.", "Together these used 4.3 vCPU-minutes."]}}